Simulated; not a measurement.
{"formula": "LaRhO3", "space_group": "Pnma", "property": "point defect", "of": {"defect": "Mg on La's site"}, "method": {"name": "HSE06 supercell at one k-point, with the atoms held where r²SCAN left them after a search in PBEsol, and corrected for its size", "program": "VASP 6.6.1, with our DFT code for the band gap and the permittivities, and pydefect 0.10.1 for the correction", "known_error": "Only two deep acceptors' levels were checked, which were 0.06 and 0.13 eV deeper than measured."}, "notes": ["Charges from +1 to −1 were calculated, in a supercell of 80 atoms whose images lie 11.0 Å apart. There, at one mean-value k-point, away from Γ, VASP relaxed eight defect structures with PBEsol, and then, with r²SCAN, the best at each charge that the defect held. A relaxation stops, often at its first step in the second functional, once it is predicted to gain under 4 meV more in the first or 8 meV in the second, and that gain is counted. One that runs out of steps may have up to 50 meV left. The size correction (after Kumagai and Oba) uses a static permittivity of 21 to 22 by axis.", "Only the nearest neighbours are listed, so longer bonds may be left out."], "caution": "Some of these results are doubtful; see the notes after them.", "values": {"host_band_gap_eV": 2.13, "stable_charges": [0, -1], "transition_levels": [{"charges": "0/-1", "above_valence_band_eV": null, "below_conduction_band_eV": null}]}, "structure": {"cell": {"a": 5.751, "b": 7.904, "c": 5.516}, "sites": [["La", "4c", 0.0616, 0.25, 0.4843], ["Rh", "4a", 0, 0, 0], ["O", "4c", 0.4759, 0.25, 0.5966], ["O", "8d", 0.2004, 0.5493, 0.6951]], "relaxed_in": "r²SCAN", "starting_structure": "a measured one from the Crystallography Open Database"}, "ground_state": {"method": "r²SCAN", "program": "our DFT code", "energy_above_hull_meV_per_atom": 0, "magnetic_order": "none"}, "notes_on_the_results": {"notes": ["VASP then ran HSE06 on three of the defect's structures and on the perfect cell, with the atoms held. Those are the states that were stable in r²SCAN or might become so, and the hybrid hasn't tested any other charge. The valence-band top is the perfect cell's highest level, moved by r²SCAN's step from its k-point to the true top, and the gap of 2.1 eV is HSE06's by our DFT code.", "A carrier that is widely spread in r²SCAN isn't shown to be localised in the hybrid. In so small a cell its exchange with itself and the size correction then make its level too deep, so that isn't settled. In our tests such acceptors came out 0.15 to 0.35 eV deeper than measured.", "As the Fermi level rises through the gap, the defect's charge goes from 0 to −1. (0/−1) isn't settled, and came out 0.08 eV above the valence-band top and 2.05 eV below the conduction-band bottom. No positive state was found to be stable in the gap.", "Counting from the valence-band top, the study from r²SCAN's energies, in the same gap, has (0/−1) shallow, about 0.056 eV from the valence-band top by a hydrogen-like model.", "At a charge of −1, it has 6 O at 2.03 to 2.91 Å, where La had 8 O at 2.36 to 2.75 Å (of which 2 O are now 2.99 to 3.02 Å away). At a charge of 0, with one unpaired electron and 65% of the atoms' spin on two Rh and one O, it has 6 O at 2.04 to 2.90 Å, where La had 8 O at 2.36 to 2.75 Å (of which 2 O are now 3.04 Å away).", "At a charge of 0, HSE06 leaves a force of 0.7 eV/Å, net of any in the perfect cell, on an atom, so that state might gain up to some tenths of an eV by relaxing.", "These further numbers aren't settled. Another state at a charge of 0 isn't counted, since a carrier has a wide orbital, which in so small a cell gains too much by exchange with itself. If it is counted, then by HSE06's own states, at 0 and −1, (0/−1) lies 0.15 eV above the valence-band top. The energy of so spread a hole depends on the cell. At its one k-point, the perfect crystal's highest filled level lies 0.11 eV below the valence-band top, and the hole gains up to 0.13 eV by exchange with itself.", "The remaining notes are on the crystal's structure and ground state.", "Learned potentials relaxed some other structures of this formula and put them higher, and DFT didn't calculate them, so one may still be lower.", "In our tests on compounds of Rh, Ir, Pd, Pt or Au with oxygen or a halogen, so narrow a gap in r²SCAN was typically 45 to 65% narrower than HSE06's, which may itself be too wide."]}, "run_times": {"this_property": ["Our DFT code, r²SCAN single point (20 atoms, 36 k-points): 9 s on 4 vCPUs (AMD EPYC).", "Our DFT code, HSE06 single point with band energies (20 atoms, 64 k-points, bands at 1 k-point): 3.4 min on 16 vCPUs (AMD EPYC).", "Our DFT code, r²SCAN single point with band energies (20 atoms, 90 k-points, bands at 4 k-points): 16 s on 4 vCPUs (AMD EPYC).", "Our DFT code, r²SCAN DFPT Γ-point phonons, permittivity and Born charges with their ground state (20 atoms, 96 k-points, further k-points of its own for the field's response): 2.0 min on 16 vCPUs (AMD EPYC).", "pydefect, finite-size charge corrections, 14 runs: 2 to 3 s each on 4 vCPUs (AMD EPYC), summing to 37 s.", "Its runs, timed or not, include those on the perfect crystal, and the semilocal search for the defect's structures."]}}